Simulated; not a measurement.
{"formula": "AgZn2GaO4", "space_group": "I-42m", "property": "point defect", "of": {"defect": "Ga vacancy"}, "method": {"name": "r²SCAN supercell at one k-point, searched from several starting structures in PBEsol, corrected for its size, and set against HSE06's band edges", "program": "VASP 6.6.1, with our DFT code for the band edges and the permittivity, and pydefect 0.10.1 for the correction"}, "notes": ["Charges from +3 to −3 were calculated, in a supercell of 64 atoms whose images lie 9.7 Å apart. There, at one mean-value k-point, away from Γ, VASP relaxed 51 defect structures with PBEsol, and then, with r²SCAN, the best at each charge that the defect held. A relaxation stops, often at its first step in the second functional, once it is predicted to gain under 4 meV more in the first or 8 meV in the second, and that gain is counted. One that runs out of steps may have up to 50 meV left. The size correction (after Kumagai and Oba) uses a static permittivity of 9.4 to 10.9 by axis.", "The remaining notes are on the crystal's structure and ground state.", "r²SCAN puts Cu's and Ag's filled d levels too high, so such a compound's gap is typically 0.8 to 1.5 eV too narrow, and can close."], "caution": "Some of these results are doubtful; see the notes after them.", "structure": {"cell": {"a": 4.84, "c": 8.588}, "sites": [["Ag", "2a", 0, 0, 0], ["Zn", "4d", 0, 0.5, 0.25], ["Ga", "2b", 0, 0, 0.5], ["O", "8i", 0.2091, 0.2091, 0.3637]], "relaxed_in": "r²SCAN", "starting_structure": "a calculated one from the Alexandria database"}, "values": {"host_band_gap_eV": 1.65, "stable_charges": [-1], "further_charges_may_be_stable": true, "transition_levels": [], "formation_energy_with_fermi_level_at_valence_band_top_eV": {"+2": 2.64, "-1": 5.08, "-2": 6.9, "-3": 9.1}, "formation_energy_with_fermi_level_in_mid_gap_eV": null, "growth_for_these_energies": {"chemical_potentials_from_elements_at_0_K_eV": {"Ga": -4.55}, "in_equilibrium_with": ["the phases into which the crystal would decompose, in its place", "elemental Ag", "solid ZnO from the Materials Project", "solid AgGaO₂ from the Materials Project", "solid ZnGa₂O₄ from the Materials Project"]}, "unpaired_electrons": {"-1": 2}}, "ground_state": {"method": "r²SCAN", "program": "our DFT code", "energy_above_hull_meV_per_atom": 79, "magnetic_order": "none"}, "notes_on_the_results": {"notes": ["Aligned by the mean electrostatic potential, HSE06's valence-band top lies 0.85 eV below r²SCAN's, and its conduction-band bottom 0.36 eV above r²SCAN's, whose gap is 0.44 eV with the supercell's settings. Unless it is said below, a deep level stays put while those edges move, so its depth changes by that edge's shift.", "It isn't clear whether one of its orbitals shifts with a band edge from r²SCAN to HSE06, which leaves its donor level and its level (+2/+1) unsettled.", "At a charge of −1, with two unpaired electrons and 69% of the atoms' spin on four O and one Ag, its 4 nearest O (at first 1.85 Å away) move about 0.05 Å outwards. At a charge of +1, with four unpaired electrons and 64% of the atoms' spin on four O and three Ag, its 4 nearest O (at first 1.85 Å away) move by up to 0.3 Å outwards and 0.1 Å inwards. At a charge of +2, with one unpaired electron and 62% of the atoms' spin on one Ag and one O, one O atom nearby moves 2.2 Å, into the empty site, and then has 2 O at 1.47 Å.", "At a charge of +3 it or the atoms near it can rearrange, but the best such structure that was found misses being stable by 0.73 eV where it comes nearest: one O atom nearby moves 1.8 Å, into the empty site, and then has 2 O at 1.38 to 1.44 Å.", "By these energies the crystal can't form from O₂ at 1000 K and 1 bar (−1.10 eV for O), so, of the growths that its competing phases allow, the one that needs the least of that gas is taken, whether or not it is the best. These energies put the crystal 79 meV per atom above its competing phases of other formulas, so it is taken as level with them, which narrows the chemical potentials' range or fixes them.", "The following capture's numbers are only for information, and aren't settled, since the energy of one of its two charges isn't. At a charge of −1 the defect can capture a hole from the valence-band top, which frees 1.04 eV. The atoms then move, by 5.7 amu^½ Å in mass-weighted distance, and give 0.17 eV to phonons, so the emission peaks at 0.88 eV. Of that relaxation, 0.16 eV is the correction for the cell's size, mostly for the ions' polarisation beyond it. The motion and its forces are only those within the cell. They relax too little within the cell for the phonons' energy to be told from noise, but by a classical estimate the band is 0.22 eV wide at half its height at 300 K. The two states' parabolas cross 1.2 eV up, which is the classical barrier to capture without light. Any error in HSE06's gap passes into these energies. This capture is at the level (0/−1), 1.04 eV above the valence-band top and 0.60 eV below the conduction-band bottom. That isn't among the levels above, since the state at a charge of 0 misses being stable by 0.03 eV where it comes nearest. In that state, with one unpaired electron and 65% of the atoms' spin on two O, its 4 nearest O (at first 1.85 Å away) move by up to 0.1 Å outwards and 0.2 Å inwards, and two O have formed a bond of 1.52 Å.", "At a charge of −1 or above, the vacancy's holes can bond the anions around it in many ways. So further starting structures brought those anions together, or moved one towards the empty site. The most promising new structures, if any, were also relaxed in r²SCAN, and count where it finds them clearly lower. A still lower one isn't ruled out. The spin isn't settled, since with two unpaired electrons the charge of +1 lies only about 0.01 eV higher than with four.", "At a charge of +1, but for the move of the valence-band top to HSE06's, holes are bound hardly more deeply than in the perfect crystal, if at all, and may lie on the host. So that charge isn't counted. With the Fermi level at the conduction-band bottom, Zn on Ga's site and a distant vacancy of Zn together cost 1.7 eV less, so there this vacancy may turn into such a pair. Whether a charge more positive than −1 is stable isn't known, since that turns on an energy that this method can't give.", "These numbers aren't settled, and are only for information. With the Fermi level at the valence-band top, the formation energy came out at 3.37 eV at a charge of +3, 2.94 eV at +1 and 4.04 eV at 0. Counted from the valence-band top, the runs put the level (+2/+1) at 0.30 eV and the level (+1/−1) at 1.07 eV. In mid-gap the formation energy came out at 3.76 eV.", "No growth is in equilibrium with so unstable a crystal. Its own atoms' chemical potentials are on average 0.08 eV higher than those that are used, and one element's may be many times that, which would shift the formation energies, but not the levels.", "The size correction reaches 2.5 eV, so the energy at a charge of −3 is less sure. Each charge's spin was chosen at a k-point that splits degenerate levels, and in PBEsol unless another came close there, so a higher one may be the true one. Only the nearest neighbours are listed, so longer bonds may be left out."], "on_the_method": {"known_error": "This sort of defect wasn't checked systematically, but donors' levels deeper than 0.1 eV were 0.4 eV from measured ones on average, and anion vacancies' 0.6 eV; formation energies were 0.5 eV off for Schottky and Frenkel pairs, nearly all in halides, and a like calculation of neutral oxygen vacancies was 0.8 eV off."}}, "run_times": {"this_property": ["Our DFT code, r²SCAN single point (8 atoms, 5×5×5 k-mesh): 4 s on 4 vCPUs (AMD EPYC 9R45).", "Our DFT code, HSE06 single point (8 atoms, 6×6×6 k-mesh): 22 s on 16 vCPUs (AMD EPYC).", "Our DFT code, r²SCAN single point with band energies (8 atoms, 6×6×6 k-mesh, bands at 4 k-points): 7 s on 4 vCPUs (AMD EPYC).", "Our DFT code, r²SCAN DFPT Γ-point phonons, permittivity and Born charges with their ground state (8 atoms, 432 k-points, 12×12×12 k-mesh for the density and further k-points of its own for the field's response): 2.1 min on 16 vCPUs (AMD EPYC).", "pydefect, finite-size charge corrections, 62 runs: 1 to 4 s each on 4 vCPUs, summing to 2.4 min.", "Its runs, timed or not, include those on the perfect crystal, and any on an element, but not those behind its hull of competing phases."]}}